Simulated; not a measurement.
{"formula": "Sr5Bi3N", "space_group": "I4/mcm", "property": "Bader charges", "method": {"name": "r²SCAN+rVV10, with Bader's analysis of the density", "program": "our DFT code", "known_error": "In our tests on over 100 crystals, our DFT code's and VASP's mean charges of an element differed by 0.01 e in the median, and by about 0.3 e at most, in perchlorates, where our DFT code's match a calculation with all the electrons."}, "notes": ["Sites are numbered by element in the order of the structure's list, and are given only where an element's atoms differ by 0.05 e or more.", "A Bader charge is not an oxidation state: in a salt it's usually smaller, and in an alloy it also counts how the atoms share the space.", "Our own script averages the atoms' charges, and gives any maximum of the density on a bond between two like atoms of a non-metal or metalloid to those atoms.", "The values leave out spin–orbit coupling."], "caution": "The crystal's structure or ground state is in some doubt; see the notes after the results.", "structure": {"cell": {"a": 8.585, "c": 16.332}, "sites": [["Sr", "4c", 0, 0, 0], ["Sr", "16l", 0.1518, 0.6518, 0.1611], ["Bi", "4a", 0, 0, 0.25], ["Bi", "8h", 0.3727, 0.8727, 0], ["N", "4b", 0, 0.5, 0.25]], "relaxed_in": "r²SCAN+rVV10", "starting_structure": "a calculated one from the Alexandria database"}, "values": {"mean_charges_e": {"Sr": 1.36, "Bi": -1.61, "N": -1.94}, "charges_of_unlike_sites_e": {"Bi1": -2.02, "Bi2": -1.41}, "mean_basin_volumes_Å3": {"Sr": 22.1, "Bi": 55.6, "N": 23.6}}, "ground_state": {"method": "r²SCAN+rVV10", "program": "our DFT code", "energy_above_hull_meV_per_atom": 42, "magnetic_order": "none"}, "notes_on_the_results": {"notes": ["The remaining notes are on the crystal's structure and ground state.", "Spin–orbit coupling narrows the gap in r²SCAN+rVV10 little, if at all. In our tests on such compounds of Pb, Bi or Po, that gap was typically 20 to 30% narrower than HSE06's, which may itself be too wide."]}, "run_times": {"this_property": ["Our DFT code, r²SCAN+rVV10 single point with Bader charges (18 atoms, 75 k-points): 40 s on 4 vCPUs (AMD EPYC)."]}}